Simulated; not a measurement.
{"formula": "C8H5F", "space_group": "P2_1", "property": "refractive index and optical absorption", "method": {"name": "r²SCAN+rVV10 by independent particles, moved to HSE06's gap, without excitons, local fields, phonons or spin–orbit coupling", "program": "dft", "known_error": "In our tests on three crystals of molecules or rare-gas atoms the refractive index was 6 to 9% too high, partly because their relaxed cells are denser than the measured ones."}, "notes": ["Local fields, which are strong in a molecule or a molecular ion, would lower the index most along its bonds, and can halve the birefringence.", "The onsets rest on HSE06's gap, which is too narrow in such crystals, and leave out excitons, which lower a real edge and so take back much of that error, or reverse it. In our two tests, that gap lay 0.3 and 0.4 eV above the measured edge of absorption.", "Coordinates of k are in the reciprocal axes of the conventional cell.", "The remaining notes are on the crystal's structure and ground state.", "In a crystal of molecules, the gap in r²SCAN+rVV10 was typically 35 to 45% narrower than by G₀W₀ in our tests."], "caution": "Some of these results are doubtful; see the notes after them.", "values": {"refractive_index_at_long_wavelengths": 1.81, "electronic_permittivity": 3.26, "refractive_index_at_589_nm": 1.87, "refractive_index_at_589_nm_by_polarisation": {"at 13° from a": 1.6, "along b": 1.94, "at 21° from c": 2.04}, "birefringence_at_long_wavelengths": 0.387, "birefringence_at_589_nm": 0.437, "abbe_number": 18, "onset_of_direct_absorption_at_1_per_μm_eV": 4.6, "onset_above_band_gap_eV": 0.18, "onset_of_direct_absorption_at_10_per_μm_eV": 4.6, "direct_absorption_at_589_nm_per_μm": 0, "efficiency_of_an_ideal_solar_cell_0.5_μm_thick_by_direct_absorption_percent": 0.0}, "structure": {"cell": {"a": 3.766, "b": 5.793, "c": 13.428, "beta": 97.89}, "sites": [["C", "2a", 0.0417, 0, 0.1897], ["C", "2a", 0.0591, 0.0548, 0.2921], ["C", "2a", 0.0772, 0.7662, 0.6794], ["C", "2a", 0.1101, 0.6593, 0.8798], ["C", "2a", 0.2179, 0.8972, 0.3661], ["C", "2a", 0.2299, 0.9203, 0.752], ["C", "2a", 0.2484, 0.8685, 0.8536], ["C", "2a", 0.3547, 0.7622, 0.4284], ["H", "2a", 0.0617, 0.8086, 0.6004], ["H", "2a", 0.1464, 0.8387, 0.1651], ["H", "2a", 0.3358, 0.0825, 0.7287], ["H", "2a", 0.3664, 0.9856, 0.9117], ["H", "2a", 0.4743, 0.6393, 0.4822], ["F", "2a", 0.1235, 0.6082, 0.9785]], "relaxed_in": "r²SCAN+rVV10", "starting_structure": "a measured one from the Crystallography Open Database"}, "ground_state": {"method": "r²SCAN+rVV10", "program": "dft", "energy_above_hull_meV_per_atom": 353, "magnetic_order": "none"}, "notes_on_the_results": {"notes": ["Every transition is moved up by 0.77 eV, which makes the least direct gap 4.60 eV, as in HSE06. The band gap in HSE06 is 4.42 eV, and without phonons nothing is absorbed between the two.", "The transition across r²SCAN+rVV10's least direct gap, at a point near k = (0, 0.22, 0), is allowed: its Kane energy 2|p|²/m is 1.41 eV, as a mean over polarisations. Another strong transition lies only 0.11 eV higher, and isn't counted.", "The polarisations' onsets lie close together: their spread, from where one reaches 1 per μm to where all do, is 0.04 eV.", "Up to 12 eV, the mean ε₂, smoothed by 0.1 eV, has 5 peaks, of which the lowest in energy and the most prominent are 7.8 at 5.0 eV, 3.6 at 6.0 eV, 0.99 at 6.8 eV and 2.5 at 7.7 eV.", "The remaining notes are on the crystal's structure and ground state.", "Its volume ends 5% smaller than in the measured structure from which it began. The calculation leaves out thermal and zero-point expansion."]}, "run_times": {"this_property": ["HSE06 single point with band energies (28 atoms, 20 k-points, bands at 9 k-points): 35 s on 16 vCPUs (Intel Xeon).", "r²SCAN+rVV10 single point with independent-particle optics (28 atoms, 75 k-points, 114 bands, k·p interpolation between the k-points): 13 s on 16 vCPUs (AMD EPYC).", "r²SCAN+rVV10 single point with independent-particle optics (28 atoms, 75 k-points, 1 k-point for the optics, 44 empty bands): 39 s on 16 vCPUs (Intel Xeon).", "Together these used 23 vCPU-minutes."]}}